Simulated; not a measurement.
{"formula": "Cu2CdSnSe2S2", "space_group": "C2", "property": "point defect", "of": {"defect": "Al on Sn's site"}, "method": {"name": "HSE06 supercell at one k-point, with the atoms held where r²SCAN left them after a search in PBEsol, and corrected for its size", "program": "VASP 6.6.1, with our DFT code for the band gap and the permittivities, and pydefect 0.10.1 for the correction"}, "notes": ["Charges from +1 to −1 were calculated, in a supercell of 48 atoms whose images lie 10.6 Å apart. There, at one mean-value k-point, away from Γ, VASP relaxed eight defect structures with PBEsol, and then, with r²SCAN, the best at each charge that the defect held. A relaxation stops, often at its first step in the second functional, once it is predicted to gain under 4 meV more in the first or 8 meV in the second, and that gain is counted. One that runs out of steps may have up to 50 meV left. The size correction (after Kumagai and Oba) uses a static permittivity of 12.2 to 12.8 by axis, from our DFT code's perturbation theory with r²SCAN. That functional gives this crystal a direct gap of only 0.12 eV, so the permittivity is a rough one, from a coarse k-mesh that avoids the points of high symmetry.", "Only the nearest neighbours are listed, so longer bonds may be left out.", "A shallow level's depth isn't the hybrid's own, since the model takes its mass and permittivity from the study in r²SCAN.", "The remaining notes are on the crystal's structure and ground state.", "r²SCAN puts Cu's and Ag's filled d levels too high, so such a compound's gap is typically 0.6 to 1.1 eV too narrow, and can close."], "caution": "Some of these results are doubtful; see the notes after them.", "structure": {"cell": {"a": 12.514, "b": 5.706, "c": 5.722, "beta": 116.73}, "sites": [["Cu", "4c", 0.2497, 0, 0.7203], ["Cd", "2a", 0, 0.992, 0], ["Sn", "2b", 0, 0.5105, 0.5], ["Se", "4c", 0.143, 0.2598, 0.8858], ["S", "4c", 0.1374, 0.7453, 0.3945]], "relaxed_in": "r²SCAN", "starting_structure": "a calculated one from the Open Quantum Materials Database"}, "values": {"host_band_gap_eV": 0.86, "stable_charges": [0, -1], "transition_levels": [{"charges": "0/-1", "above_valence_band_eV": 0.04, "below_conduction_band_eV": 0.81, "kind": "shallow acceptor"}]}, "ground_state": {"method": "r²SCAN", "program": "our DFT code", "energy_above_hull_meV_per_atom": 16, "magnetic_order": "none"}, "notes_on_the_results": {"notes": ["VASP then ran HSE06 on two of the defect's structures and on the perfect cell, with the atoms held. Those are the states that were stable in r²SCAN or might become so, and the hybrid hasn't tested any other charge. The valence-band top is the perfect cell's highest level, moved by r²SCAN's step from its k-point to the true top, and the gap of 0.9 eV is HSE06's by our DFT code. These values leave out spin–orbit coupling, which hardly changes the ground state's gap.", "As the Fermi level rises through the gap, the defect's charge goes from 0 to −1. (0/−1) is shallow: no deeper state of its hole was found, and a hydrogen-like model with a calculated band mass of 0.51 free-electron masses binds it by roughly 0.045 eV. No positive state was found to be stable in the gap.", "Counting from the valence-band top, the study from r²SCAN's energies, in the same gap, has (0/−1) shallow, about 0.045 eV from the valence-band top by a hydrogen-like model.", "At a charge of −1, it has 2 S at 2.27 Å and 2 Se at 2.40 Å, where Sn had 2 S at 2.46 Å and 2 Se at 2.56 Å.", "In HSE06 some of the charge is in a band at a charge of 0, so that state is left out.", "These further numbers aren't settled. A state at a charge of 0 isn't counted, since some of the charge is in a band. If it is counted, then by HSE06's own states, at 0 and −1, (0/−1) lies 0.17 eV above the valence-band top. The energy of so spread a hole depends on the cell. At its one k-point, the perfect crystal's highest filled level lies 0.12 eV below the valence-band top, and the hole gains up to 0.12 eV by exchange with itself."], "on_the_method": {"known_error": "Only two deep acceptors' levels were checked, which were 0.06 and 0.13 eV deeper than measured."}}, "run_times": {"this_property": ["Our DFT code, r²SCAN single point (8 atoms, 48 k-points): 10 s on 4 vCPUs (AMD EPYC).", "Our DFT code, HSE06 single point with band energies, 2 runs (8 atoms, 75 k-points): 2.0 min (bands at 1 k-point) and 2.0 min (bands at 5 k-points) on 16 vCPUs (AMD EPYC).", "Our DFT code, HSE06 single point (8 atoms, 75 k-points): 82 s on 16 vCPUs (AMD EPYC).", "Our DFT code, r²SCAN single point with band energies (8 atoms, 5×5×5 k-mesh, bands at 4 k-points): 16 s on 4 vCPUs (AMD EPYC).", "Our DFT code, r²SCAN DFPT permittivity and Born charges with their ground state (8 atoms, 48 k-points): 2.9 min on 16 vCPUs (AMD EPYC).", "Our DFT code, r²SCAN DFPT Γ-point phonons with their ground state (8 atoms, 48 k-points): 16 min on 16 vCPUs (AMD EPYC).", "pydefect, finite-size charge corrections, 8 runs: 2 to 3 s each on 4 vCPUs (AMD EPYC), summing to 17 s.", "Its runs, timed or not, include those on the perfect crystal, and the semilocal search for the defect's structures."]}}